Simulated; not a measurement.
{"formula": "Na6Po2O", "space_group": "P-3m1", "property": "relaxed structure and formation energy", "method": {"name": "r²SCAN", "program": "our DFT code", "known_error": "On compounds other than oxides and halides in our tests, it missed measured formation enthalpies by 0.06 eV per atom and volumes by 1.6% on average."}, "notes": ["A learned potential took the relaxation's first steps, and DFT finished it. No distortion of lower symmetry was looked for, except any that an order of spins or orbitals brings, so the crystal may be unstable against one.", "The values with spin–orbit coupling rest on a further run, with no atom moved. All the others leave it out. In our tests on six compounds, our DFT code and VASP differed by 0.01 eV per atom on average in the coupling's effect on the formation energy.", "The hull is built from a list of measured and predicted phases of these elements, in the same method. Most of those were relaxed by a learned potential and then loosely by DFT, which in a few left the potential's cell as it was.", "Without spin–orbit coupling, which lowers free atoms of Tl, Pb, Bi and Po, the cohesive energy is too high.", "The density takes Po's mass number as 209.", "The formation energy is relative to bcc Na, simple cubic Po and O₂ molecules.", "Our list of phases has no other structure of this formula, so none was compared.", "Nearly all the compounds of Po from which the hull is built are copies of like elements' compounds, so a missing competing phase is likelier than usual.", "Polonium has no stable isotope, so this crystal is radioactive.", "Without spin–orbit coupling, the gap in r²SCAN of a compound of Pb, Bi or Po can be far wider than the real one, as it is in PbTe and Bi₂Te₃.", "With spin–orbit coupling a gap in r²SCAN is usually too narrow, so it needn't be nearer the real one than the gap without."], "values": {"formation_energy_eV_per_atom": -1.089, "energy_above_hull_meV_per_atom": 13, "cohesive_energy_eV_per_atom": 2.6, "band_gap_eV": 1.28, "gap_is_direct": false, "least_direct_gap_eV": 1.42, "density_g_per_cm3": 4.28, "volume_Å3_per_atom": 24.66, "magnetic_order": "none", "formation_energy_with_spin_orbit_eV_per_atom": -1.04, "band_gap_with_spin_orbit_eV": 0.9, "least_direct_gap_with_spin_orbit_eV": 0.9, "dimensions_of_bonding": 3, "is_polar": false, "nearest_neighbours_Å": {"Na–O": 2.28, "Na–Po": 3.35}, "neighbours": {"Na": "1 O at 2.28 Å, 4 Na (2 at 3.03 and 2 at 3.40 Å) and 4 Po (1 at 3.35, 1 at 3.38 and 2 at 3.47 Å)", "Po": "12 Na (3 at 3.35, 3 at 3.38 and 6 at 3.47 Å) [anticuboctahedron]", "O": "6 Na at 2.28 Å [ONa₆ octahedron, angles 83 to 97°]"}, "lowest_mixture_of_other_formulas": [{"formula": "Na2Po", "space_group": "Fm-3m", "share_of_atoms": 0.667, "formation_energy_eV_per_atom": -0.976, "structure_is_by_analogy": true}, {"formula": "Na2O", "space_group": "Fm-3m", "share_of_atoms": 0.333, "formation_energy_eV_per_atom": -1.356, "structure_is_from": "the Materials Project"}], "energy_above_that_mixture_meV_per_atom": 13}, "structure": {"cell": {"a": 6.908, "c": 5.37}, "sites": [["Na", "6i", 0.164, 0.836, 0.2152], ["Po", "2d", "1/3", "2/3", 0.7185], ["O", "1a", 0, 0, 0]], "relaxed_in": "r²SCAN", "before_relaxation": {"source": "a guess, made by putting other elements into another crystal's structure, with its cell estimated from like compounds, by learned potentials and a fit to DFT's volumes", "space_group": "P-3m1", "cell": {"a": 6.928, "c": 5.35}, "sites": [["Na", "6i", 0.1651, 0.8349, 0.2152], ["Po", "2d", "1/3", "2/3", 0.7256], ["O", "1a", 0, 0, 0]]}}, "notes_on_the_results": {"notes": ["The relaxed crystal is itself among the listed phases, one built by analogy with a form of Na₆OTe₂.", "No moments survive from a start with parallel spins.", "The band gap is indirect, from K to Γ. The least direct gap lies at Γ."]}, "run_times": {"relaxation_and_ground_state": ["The learned potential PET-MAD, first guess at the structure, which DFT may not use (9 atoms): 16 s on 4 vCPUs (AMD EPYC).", "Our DFT code, r²SCAN single point, 3 runs (9 atoms): from 8 s (36 k-points) to 28 s (60 k-points, spin-polarised) on 4 vCPUs (Intel Xeon), summing to 57 s.", "Our DFT code, r²SCAN relaxation (9 atoms, 60 k-points, 4 steps): 30 s on 4 vCPUs (Intel Xeon).", "Our DFT code, r²SCAN single point with band energies, 2 runs (9 atoms, 60 k-points): 10 s (bands at 6 k-points) and 22 s (bands at 50 k-points) on 4 vCPUs (Intel Xeon).", "Our DFT code, r²SCAN+SOC single point with band energies (9 atoms, 36 k-points, bands at 7 k-points): 72 s on 4 vCPUs (Intel Xeon).", "Our DFT code, r²SCAN+SOC single point with band energies (9 atoms, 36 k-points, with a search for the band edges over many further k-points): 1.9 min on 16 vCPUs (Intel Xeon).", "Together these used 44 vCPU-minutes."]}}